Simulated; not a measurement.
{"formula": "V12InAl3", "space_group": "Pmmm", "property": "plasma frequency and Fermi velocity", "method": {"name": "r²SCAN", "program": "The DFT code and BoltzTraP2 26.3.1", "known_error": "In our tests on 28 metals, its plasma frequencies missed the measured ones by 13% in the median and were mostly too high, most of all in the magnets Fe and FeSn, at 1.7 and 2.6 times the measured."}, "notes": ["BoltzTraP2 interpolated the bands from 10110 irreducible k-points. The sums over the Fermi surface are at 300 K, without spin–orbit coupling, averaged over magnetic domains. The plasma frequency is Drude's, unscreened. All electrons are taken to have one mean free path λ, which isn't calculated. Correlations that make electrons heavier are left out.", "These are the figures of the magnetic order that is given, and can change much with that order.", "The remaining notes are on the crystal's structure and ground state.", "r²SCAN can give a metal moments that are too large, or that the real one lacks, and can choose the wrong order."], "caution": "The crystal's structure or ground state is in some doubt; see the notes after the results.", "values": {"plasma_frequency_eV": 1.81, "rms_fermi_velocity_1e5_m_per_s": 1.5, "resistivity_times_mean_free_path_1e-16_ohm_m2": 24.6, "lowest_plasma_frequency_eV": 1.78, "highest_plasma_frequency_eV": 1.86, "resistivity_times_mean_free_path_along_best_axis_1e-16_ohm_m2": 23.7, "resistivity_times_mean_free_path_along_worst_axis_1e-16_ohm_m2": 25.4}, "structure": {"cell": {"a": 4.892, "b": 4.9, "c": 9.769}, "sites": [["V", "2i", 0.2409, 0, 0], ["V", "2j", 0.2545, 0, 0.5], ["V", "2r", 0, 0.5, 0.1311], ["V", "2r", 0, 0.5, 0.3762], ["V", "4v", 0.5, 0.2453, 0.2574], ["In", "1f", 0.5, 0.5, 0], ["Al", "1h", 0.5, 0.5, 0.5], ["Al", "2q", 0, 0, 0.2512]], "relaxed_in": "r²SCAN", "starting_structure": "a calculated one from the Alexandria database"}, "ground_state": {"method": "r²SCAN", "program": "dft", "energy_above_hull_meV_per_atom": 92, "magnetic_order": "antiferromagnetic"}, "notes_on_the_results": {"notes": ["The plasma frequency is 1.86 eV along c, 1.80 along a and 1.78 along b, with a root mean square of 1.81. On their own k-mesh, these sums have 0.82 states per eV and atom at the Fermi level.", "The resistivity times λ is 23.7 × 10⁻¹⁶ Ω m² along c, 24.8 along a and 25.4 along b, with a harmonic mean of 24.6.", "The remaining notes are on the crystal's structure and ground state.", "In its magnetic order, a distortion strains the crystal by up to 1.0% and shifts atoms by up to 0.06 Å, which is averaged out in the structure that is given."]}, "run_times": {"this_property": ["r²SCAN single point with band energies, 35 runs (16 atoms, 384 k-points, spin-polarised): from 97 s (bands at 533 k-points) to 5.8 min (bands at 425 k-points) on 16 vCPUs, summing to 1.8 h.", "BoltzTraP2, band interpolation and Boltzmann transport, 3 runs (16 atoms, 24 bands): from 8 s (162 irreducible k-points) to 18 s (1,275 irreducible k-points) on 4 vCPUs (AMD EPYC), summing to 36 s.", "BoltzTraP2, band interpolation and Boltzmann transport, 2 runs (16 atoms, 24 bands): 70 s (3,611 irreducible k-points) and 4.1 min (10,110 irreducible k-points) on 32 vCPUs.", "Together these used 31 vCPU-hours."]}}